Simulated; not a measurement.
{"formula": "Pd3Cu2B", "space_group": "Cmmm", "property": "optical response and colour of a metal", "method": {"name": "r²SCAN", "program": "dft", "known_error": "In our tests on 21 metals, its reflectance near 633 nm missed the measured one by 4 percentage points in the median, but by 19 to 28 in copper, TiN and AuAl₂, and in an earlier test by 38 in VN."}, "notes": ["The spectrum is that of independent particles, without local fields or spin–orbit coupling. The free electrons' damping isn't calculated, but taken as 0.1 eV. The transitions between bands are smeared by 0.1 eV, and their lifetimes, which would smooth peaks and dips, are left out.", "A reflectance is a flat surface's at normal incidence, and the colour is that of its mirror reflection in daylight. They and ε are means over polarisations. The film is free-standing and has that mean ε, and the sunlight is AM1.5G. The sphere is far smaller than the wavelength, and a value for a range is a mean over photon energy.", "r²SCAN puts the filled d bands of Cu too high, so any transitions from them begin too low, in a true metal by some tenths of an eV.", "The lowest plasmon is taken as the first energy at which ε₁ rises through zero with an ε₂ under 2, or under 5 if that zero is sharp."], "structure": {"cell": {"a": 4.215, "b": 13.045, "c": 2.778}, "sites": [["Pd", "2a", 0, 0, 0], ["Pd", "4j", 0, 0.3773, 0.5], ["Cu", "4i", 0, 0.2, 0], ["B", "2b", 0.5, 0, 0]], "relaxed_in": "r²SCAN", "starting_structure": "a calculated one from the Alexandria database"}, "values": {"unscreened_plasma_energy_of_free_electrons_eV": 5.57, "least_unscreened_plasma_energy_over_polarisations_eV": 5.4, "polarisation_of_plasmon_and_onset": "none, as they are those of the mean ε", "lowest_plasmon_eV": null, "interband_onset_eV": null, "reflectance_percent": {"450 nm": 53, "550 nm": 60, "633 nm": 63, "650 nm": 63}, "permittivity_at_633_nm": {"ε1": -8.7, "ε2": 18}, "interband_ε2": {"0.5 eV": 65, "0.75 eV": 37, "1 eV": 20, "1.25 eV": 19, "1.5 eV": 26, "2 eV": 17, "3 eV": 9.1, "5 eV": 5.2}, "plasmonic_quality_−ε1/ε2_at_633_nm": 0.47, "colour_CIELAB": {"L*": 82, "a*": 0, "b*": 7, "C*": 7}, "sunlight_absorbed_by_an_opaque_piece_percent": 36, "daylight_through_a_10_nm_film_percent": 28, "width_of_hyperbolic_range_eV": 0.0, "absorption_of_a_small_sphere_in_water_um2_per_um3": {"400 to 700 nm": 22, "700 to 1350 nm": 5.5}, "mean_interband_ε2_from_800_to_2500_nm": 30}, "ground_state": {"method": "r²SCAN", "program": "dft", "energy_above_hull_meV_per_atom": 100, "magnetic_order": "none"}, "notes_on_the_results": {"notes": ["The free electrons' plasma energy is 5.57 eV (5.4 along a, 5.6 along b and 5.7 along c). The mean ε₁ first rises through zero at 5.28 eV, but with an ε₂ of 4.8 that is too damped to count as a plasmon. With such a loss a zero counts only if its width is under a fifth of its energy, and this one's width is more than that energy. The mean ε has no plasmon up to 24 eV.", "Up to 8 eV, the mean ε₂ of the transitions between bands has a local peak of 26 at 1.5 eV. It is already over 1 at 0.3 eV, the lowest energy that is looked at, so no onset is given.", "At 633 nm, depending on the polarisation, it reflects 61% along a, 59% along b and 68% along c, a contrast of 10 points by the unrounded values.", "The absorption of a small sphere of it in water has no strong, clear peak between 0.5 and 5 eV, but rises to 78 μm² per μm³ by 5 eV. The sphere's plasmon needs ε₁ near −3.5 and a small ε₂.", "From 3.34 eV to 4.35 eV, ε₁ is negative for one polarisation and positive for another, and that is the widest of several such stretches. But to count as hyperbolic it has to be larger in size than ε₂ in both, and no such range is 0.05 eV wide. Within that stretch it comes nearest at 3.48 eV, where ε is 1.7 + 9.6i along a, −2.9 + 8.2i along b and −0.75 + 6.1i along c."]}, "run_times": {"this_property": ["r²SCAN single point with independent-particle optics (6 atoms, 768 k-points, 90 bands, k·p interpolation between the k-points): 2.7 min on 4 vCPUs (Intel Xeon)."]}}